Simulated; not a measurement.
{"formula": "CaYPd4In2", "space_group": "P-6m2", "property": "surface energy and work function", "of": {"face": "(0 0 0 1)", "termination": "half a plane of Ca, with Pd at 1.56 Å beneath it as cut"}, "method": {"name": "r²SCAN on a slab", "program": "dft", "known_error": "In our r²SCAN tests, work functions were 0.2 eV too low on average and up to 0.7 (37 faces of 16 crystals), and five elements' mean surface energies within 21% of measurement; compounds' are untested."}, "notes": ["The surface stress is rough: in our test on one face of a metal, it went from 0.8 to 1.9 N/m with the mesh and the thickness.", "The cut leaves half of one plane on each side, and a face that ends in a whole plane can have very different values.", "The cut breaks 22.0 Ca–Pd (3.03 to 3.07 Å), 16.5 Ca–In (3.47 Å) and 5.5 Pd–Pd (3.11 Å) bonds per nm², for the two new faces together.", "The slab is bare and stoichiometric. A learned potential (PET-OMat) chose its cut and starting positions, from which r²SCAN relaxed it. A reconstruction may have been missed, and no other thickness was tried."], "structure": {"cell": {"a": 4.587, "c": 8.969}, "sites": [["Ca", "1a", 0, 0, 0], ["Y", "1d", "1/3", "2/3", 0.5], ["Pd", "2g", 0, 0, 0.3377], ["Pd", "2h", "1/3", "2/3", 0.1735], ["In", "2i", "2/3", "1/3", 0.2503]], "relaxed_in": "r²SCAN", "starting_structure": "a calculated one from the Open Quantum Materials Database", "slab": {"atoms": 32, "thickness_A": 17.9, "surface_cell": {"a": 4.59, "b": 7.94, "gamma": 90.0}}}, "values": {"surface_energy_J_per_m2": 1.0, "work_function_eV": 2.5, "tensile_surface_stress_averaged_over_directions_N_per_m": 0.4, "outer_atoms_move_out_from_slab_middle_A": {"Ca": -0.18}}, "ground_state": {"method": "r²SCAN", "program": "dft", "energy_above_hull_meV_per_atom": 11, "magnetic_order": "none"}, "notes_on_the_results": {"notes": ["Another cut of this face gives 0.89 J/m², as the mean of its two sides."]}, "run_times": {"this_property": ["The learned potential PET-OMat, first guess at the structure, which DFT may not use (8 atoms): 9 s on 4 vCPUs (AMD EPYC).", "The learned potential PET-OMat, screening and relaxations of candidate slabs, 3 runs (at most 112 atoms): from 74 s (1 face) to 4.2 min (13 faces) on 16 vCPUs (AMD EPYC), summing to 7.3 min.", "r²SCAN relaxation in a fixed cell, 6 runs (cell with vacuum): from 17 s (16 atoms, 64 k-points, 4 steps) to 3.4 min (48 atoms, 16 k-points, 6 steps) on 16 vCPUs (Intel Xeon), summing to 11 min.", "r²SCAN single point, 9 runs: from 29 s (16 atoms, 144 k-points, cell with vacuum) to 2.9 min (48 atoms, 36 k-points, cell with vacuum) on 16 vCPUs, summing to 15 min.", "r²SCAN single point, 3 runs (8 atoms): from 25 s (1,152 k-points) to 3.1 min (1,296 k-points) on 4 vCPUs (Intel Xeon), summing to 5.6 min.", "Together these used 9.4 vCPU-hours.", "These runs were for 6 cuts of its faces together."]}}